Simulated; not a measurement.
{"material": "amorphous Ga₀.₆Ti₀.₄O₁.₄₆N₀.₁₆ on 4H-SiC", "family": "amorphous insulators on GaN and silicon carbide", "design": {"channel": "4H-SiC", "host": "Ga", "guest": "Ti", "share": 0.4, "nitrogen": 0.1}, "what": "one cell of amorphous Ga₀.₆Ti₀.₄O₁.₄₆N₀.₁₆", "formula": "Ga27Ti18N7O66", "method": "Quenched from the melt with the learned potential PET-MAD, which also gave the vibrations, and relaxed with its cell in r²SCAN (our DFT code). The gap with vibrations is from one snapshot, so its difference from the gap at rest is noisy. A gap is at Γ. It passes over one filled level for every 20 anions, and up to as many empty ones that are spread over fewer than ten atoms. The optical permittivity is from r²SCAN in VASP.", "check_against_measurements": {"summary": "Barriers for holes were compared with 18 photoemission values from three groups, mostly of simple oxides on GaN. A change of insulator within one group's values was 0.63 eV off, against 1.03 eV for predicting no change, but among the metal oxides alone it was hardly better than predicting no change. Barriers for electrons failed the same check (1.6 eV off, no better than no change), and oxynitrides, the interface's own dipole and the other properties are unchecked.", "properties": {"barrier for holes": {"bar": "missed, with an error in a change of 0.63 eV, where 0.5 was allowed and predicting no change gives 1.03", "least_change_taken_as_resolved": "0.65 eV"}}, "failed": {"barrier for electrons": "an error in a change of 1.63 eV, against a bar of 0.50 and 1.60 for predicting no change"}}, "known_limit": "Against 12 measured cases on GaN and SiC, ten of this method's conduction edges were within about 0.8 eV, as often high as low. MgO's was about 3 eV too low, and that of an oxide of Al and Ti 1.5 eV too high. So a change in the barrier for electrons between insulators was no better than predicting none.", "caveats": ["By our own rule, a cell is partly crystallised if its cations' strongest Bragg peak is over half a perfect crystal's. Glassy ones have 0.15 to 0.4 of it, and some lie between.", "The hybrid's gaps of these glasses can miss those of real films by about 2 eV either way. Silica's is 9.9 eV against a measured 8.9 (Afanas'ev and Stesmans, 2000), and MgO's barriers on GaN are 2.3 eV for holes and 0.1 for electrons, against a measured 1.2 and 2.8 (Supardan and colleagues, 2019)."], "quench_ps": 14.1, "partly_crystallised": false, "density_g_cm3": 4.206, "optical_permittivity_zz": 4.168, "gap_ev": {"r2scan": 3.278, "hse06": 4.187, "dielectric_dependent_pbe0": 4.849, "dielectric_dependent_pbe0_with_vibrations": 4.72}, "cations": {"Ga": {"anions_around": 4.074, "median_bond_angstrom": 1.892}, "Ti": {"anions_around": 5.056, "median_bond_angstrom": 1.911}}, "largest_force_left_ev_angstrom": 0.036, "structure_from_learned_potential": {"lattice_angstrom": [[11.643, 0.0, 0.0], [0.0, 11.643, 0.0], [0.0, 0.0, 11.643]], "sites_fractional": [["O", 0.3819, 0.603, 0.1474], ["Ti", 0.0706, 0.4011, 0.3243], ["O", 0.5126, 0.53, 0.7484], ["O", 0.7677, 0.8817, 0.2463], ["O", 0.5988, 0.0058, 0.3947], ["N", 0.2912, 0.3672, 0.9919], ["Ga", 0.2979, 0.7076, 0.0442], ["Ga", 0.6291, 0.4808, 0.8657], ["Ti", 0.6235, 0.5236, 0.6343], ["O", 0.4823, 0.5031, 0.3344], ["O", 0.8921, 0.1182, 0.0387], ["Ga", 0.8903, 0.8954, 0.4809], ["Ga", 0.0964, 0.6221, 0.8704], ["O", 0.9815, 0.8657, 0.115], ["Ga", 0.3959, 0.1895, 0.5426], ["Ga", 0.3204, 0.9788, 0.9458], ["Ga", 0.3582, 0.5914, 0.7696], ["Ga", 0.277, 0.0152, 0.6597], ["Ga", 0.7476, 0.6597, 0.4328], ["O", 0.0703, 0.7893, 0.8431], ["O", 0.1305, 0.0509, 0.4564], ["O", 0.5909, 0.0133, 0.1153], ["Ga", 0.4713, 0.2549, 0.797], ["O", 0.6739, 0.247, 0.072], ["Ga", 0.8895, 0.1039, 0.6039], ["O", 0.5085, 0.1729, 0.6555], ["O", 0.0411, 0.0604, 0.243], ["Ga", 0.3901, 0.4928, 0.0201], ["Ti", 0.7142, 0.0883, 0.0638], ["O", 0.6279, 0.3162, 0.7949], ["O", 0.319, 0.0897, 0.0653], ["O", 0.9587, 0.5526, 0.8174], ["Ti", 0.5682, 0.401, 0.407], ["O", 0.8911, 0.2769, 0.8706], ["Ti", 0.1299, 0.1894, 0.5119], ["Ga", 0.141, 0.9114, 0.3807], ["O", 0.1117, 0.2812, 0.8809], ["O", 0.2131, 0.9189, 0.2396], ["O", 0.0028, 0.2085, 0.5932], ["O", 0.3781, 0.0301, 0.5275], ["Ti", 0.8393, 0.8184, 0.1275], ["Ga", 0.9159, 0.4298, 0.9183], ["N", 0.3823, 0.6253, 0.9256], ["O", 0.0675, 0.5598, 0.2725], ["O", 0.6685, 0.5247, 0.4737], ["N", 0.1352, 0.6786, 0.0288], ["N", 0.028, 0.4535, 0.0323], ["O", 0.7683, 0.8733, 0.0003], ["O", 0.8954, 0.6318, 0.5691], ["Ga", 0.7203, 0.1037, 0.3729], ["Ti", 0.5948, 0.3558, 0.1368], ["O", 0.2042, 0.5267, 0.7967], ["O", 0.3423, 0.6994, 0.6639], ["O", 0.2513, 0.1765, 0.6169], ["O", 0.0117, 0.8305, 0.4096], ["O", 0.8533, 0.7639, 0.7732], ["N", 0.7464, 0.8216, 0.4884], ["O", 0.5624, 0.3816, 0.5778], ["Ti", 0.1399, 0.343, 0.0598], ["Ga", 0.0255, 0.59, 0.1229], ["Ti", 0.4195, 0.9063, 0.4329], ["O", 0.1821, 0.3055, 0.4098], ["Ti", 0.6374, 0.8226, 0.6141], ["O", 0.4246, 0.2834, 0.4205], ["O", 0.9725, 0.3038, 0.2542], ["Ga", 0.747, 0.2177, 0.8408], ["O", 0.5041, 0.8237, 0.5295], ["O", 0.1681, 0.9607, 0.0086], ["O", 0.5671, 0.7439, 0.1191], ["O", 0.4599, 0.8712, 0.2862], ["O", 0.6393, 0.5296, 0.1588], ["O", 0.0188, 0.0448, 0.8297], ["O", 0.0873, 0.1898, 0.0751], ["O", 0.9284, 0.9507, 0.6337], ["O", 0.4414, 0.3008, 0.1711], ["Ga", 0.4944, 0.8936, 0.1342], ["Ga", 0.0799, 0.8326, 1.0], ["Ga", 0.7292, 0.8055, 0.8634], ["Ti", 0.0024, 0.6158, 0.4321], ["N", 0.3961, 0.846, 0.0112], ["O", 0.616, 0.7046, 0.3363], ["Ga", 0.2346, 0.3699, 0.8335], ["Ti", 0.9414, 0.1601, 0.1889], ["O", 0.8725, 0.6468, 0.345], ["Ga", 0.5117, 0.7209, 0.9627], ["O", 0.6741, 0.2231, 0.4702], ["Ga", 0.0352, 0.9089, 0.7424], ["O", 0.847, 0.0524, 0.4581], ["O", 0.1705, 0.897, 0.6523], ["O", 0.7657, 0.4589, 0.9618], ["Ga", 0.2262, 0.7551, 0.5811], ["Ti", 0.5317, 0.6237, 0.229], ["O", 0.6432, 0.8836, 0.7546], ["Ga", 0.3822, 0.2307, 0.0355], ["O", 0.1234, 0.6586, 0.5207], ["N", 0.6558, 0.6597, 0.9139], ["Ti", 0.3129, 0.2857, 0.2941], ["O", 0.674, 0.6749, 0.6498], ["O", 0.7888, 0.1251, 0.232], ["O", 0.8706, 0.6559, 0.0974], ["O", 0.3583, 0.3474, 0.7439], ["Ti", 0.8469, 0.6245, 0.7106], ["O", 0.2039, 0.375, 0.2074], ["O", 0.7072, 0.0883, 0.911], ["O", 0.3321, 0.025, 0.8008], ["Ga", 0.653, 0.8632, 0.3518], ["O", 0.7459, 0.4865, 0.7225], ["Ti", 0.6419, 0.247, 0.6152], ["Ga", 0.7342, 0.5938, 0.044], ["O", 0.7702, 0.1735, 0.6831], ["O", 0.2747, 0.8397, 0.4503], ["O", 0.4759, 0.179, 0.9269], ["Ti", 0.1834, 0.0434, 0.1598], ["O", 0.0061, 0.4572, 0.451], ["O", 0.2724, 0.1489, 0.2641], ["O", 0.644, 0.3433, 0.2868], ["O", 0.5343, 0.4293, 0.9911], ["Ti", 0.0056, 0.1639, 0.9234]]}, "structure_after_r2scan": {"lattice_angstrom": [[11.543, 0.047, 0.166], [0.047, 11.42, -0.135], [0.166, -0.135, 11.679]], "sites_fractional": [["O", 0.375, 0.6046, 0.1518], ["Ti", 0.0691, 0.4061, 0.3203], ["O", 0.5208, 0.5179, 0.767], ["O", 0.7752, 0.8773, 0.2579], ["O", 0.5936, 0.0126, 0.3963], ["N", 0.299, 0.366, 0.9823], ["Ga", 0.2989, 0.7155, 0.0507], ["Ga", 0.6204, 0.4388, 0.8698], ["Ti", 0.631, 0.5221, 0.6433], ["O", 0.4821, 0.5024, 0.3331], ["O", 0.8946, 0.1191, 0.0372], ["Ga", 0.8893, 0.8841, 0.468], ["Ga", 0.1031, 0.6136, 0.8729], ["O", 0.9871, 0.8706, 0.1165], ["Ga", 0.3756, 0.2209, 0.5708], ["Ga", 0.318, 0.9875, 0.945], ["Ga", 0.3685, 0.5963, 0.7769], ["Ga", 0.2508, 0.0226, 0.6515], ["Ga", 0.7336, 0.6573, 0.4259], ["O", 0.0817, 0.779, 0.8419], ["O", 0.1216, 0.0357, 0.459], ["O", 0.5872, 0.0208, 0.1213], ["Ga", 0.4411, 0.1656, 0.7895], ["O", 0.6804, 0.2509, 0.0718], ["Ga", 0.8888, 0.0947, 0.5875], ["O", 0.5131, 0.151, 0.645], ["O", 0.0418, 0.0743, 0.2496], ["Ga", 0.3889, 0.4971, 0.021], ["Ti", 0.717, 0.0826, 0.0632], ["O", 0.6431, 0.3007, 0.7888], ["O", 0.3119, 0.1024, 0.0628], ["O", 0.9609, 0.5554, 0.8182], ["Ti", 0.5618, 0.3999, 0.4153], ["O", 0.8998, 0.2706, 0.8652], ["Ti", 0.1172, 0.1857, 0.4965], ["Ga", 0.1485, 0.8972, 0.3778], ["O", 0.1253, 0.2664, 0.8813], ["O", 0.2065, 0.9118, 0.229], ["O", 0.9825, 0.2176, 0.5634], ["O", 0.3596, 0.0532, 0.5289], ["Ti", 0.844, 0.8237, 0.13], ["Ga", 0.9156, 0.4285, 0.9118], ["N", 0.3894, 0.6328, 0.9308], ["O", 0.0707, 0.5638, 0.2688], ["O", 0.6594, 0.5267, 0.4797], ["N", 0.1389, 0.6783, 0.0301], ["N", 0.03, 0.4528, 0.0236], ["O", 0.7744, 0.9011, 0.0151], ["O", 0.9145, 0.6498, 0.5857], ["Ga", 0.7192, 0.1093, 0.3713], ["Ti", 0.5991, 0.3574, 0.1461], ["O", 0.2189, 0.5171, 0.7957], ["O", 0.3556, 0.6915, 0.6607], ["O", 0.2135, 0.1826, 0.6218], ["O", 0.0153, 0.813, 0.3973], ["O", 0.8673, 0.7884, 0.781], ["N", 0.7414, 0.8177, 0.49], ["O", 0.5574, 0.3801, 0.5864], ["Ti", 0.1435, 0.3395, 0.0532], ["Ga", 0.0253, 0.5913, 0.1208], ["Ti", 0.4228, 0.9292, 0.4409], ["O", 0.1777, 0.3069, 0.4038], ["Ti", 0.6358, 0.8278, 0.6211], ["O", 0.4132, 0.2925, 0.4331], ["O", 0.9631, 0.3158, 0.2495], ["Ga", 0.7603, 0.201, 0.8309], ["O", 0.5018, 0.8461, 0.5428], ["O", 0.1629, 0.9703, 0.0001], ["O", 0.5555, 0.7503, 0.1261], ["O", 0.446, 0.8858, 0.2919], ["O", 0.6408, 0.5356, 0.1548], ["O", 0.0062, 0.0321, 0.8243], ["O", 0.0855, 0.1898, 0.0755], ["O", 0.9352, 0.9428, 0.6154], ["O", 0.4435, 0.2969, 0.1761], ["Ga", 0.4843, 0.9047, 0.1419], ["Ga", 0.0838, 0.833, 0.9954], ["Ga", 0.737, 0.839, 0.8709], ["Ti", 0.0081, 0.6245, 0.4339], ["N", 0.3941, 0.8577, 0.0126], ["O", 0.6052, 0.7097, 0.3388], ["Ga", 0.2462, 0.357, 0.8253], ["Ti", 0.9394, 0.1677, 0.187], ["O", 0.8694, 0.6357, 0.3564], ["Ga", 0.5167, 0.7347, 0.9645], ["O", 0.6817, 0.2307, 0.473], ["Ga", 0.012, 0.8861, 0.7409], ["O", 0.8444, 0.042, 0.4441], ["O", 0.1684, 0.8886, 0.662], ["O", 0.761, 0.4652, 0.9491], ["Ga", 0.2384, 0.7528, 0.5825], ["Ti", 0.5246, 0.6252, 0.2292], ["O", 0.6518, 0.9032, 0.7544], ["Ga", 0.3945, 0.2367, 0.0345], ["O", 0.1385, 0.6563, 0.5143], ["N", 0.6674, 0.6947, 0.9163], ["Ti", 0.3137, 0.2821, 0.2968], ["O", 0.6755, 0.6794, 0.6635], ["O", 0.7867, 0.1243, 0.2279], ["O", 0.8705, 0.6587, 0.0947], ["O", 0.3628, 0.2964, 0.7293], ["Ti", 0.849, 0.6357, 0.7172], ["O", 0.2057, 0.366, 0.2005], ["O", 0.7124, 0.0794, 0.9097], ["O", 0.3306, 0.0402, 0.7923], ["Ga", 0.6514, 0.8668, 0.3576], ["O", 0.7615, 0.4855, 0.7087], ["Ti", 0.6402, 0.2419, 0.6209], ["Ga", 0.7303, 0.6042, 0.0334], ["O", 0.769, 0.1537, 0.6763], ["O", 0.2817, 0.8435, 0.4541], ["O", 0.4886, 0.1645, 0.93], ["Ti", 0.1805, 0.0474, 0.1624], ["O", 0.0087, 0.4627, 0.4507], ["O", 0.2766, 0.1395, 0.2719], ["O", 0.6452, 0.3424, 0.2935], ["O", 0.5311, 0.4216, 0.0016], ["Ti", 0.0098, 0.1532, 0.9213]]}, "run_times": ["r²SCAN and HSE06 on the channel's crystal in our DFT code (8 atoms): 8 s on 16 vCPUs (Intel Xeon).", "melt, quench and vibrations of the glass with PET-MAD, 6 runs (118 atoms): 2,036 to 2,342 s each on 4 vCPUs (AMD EPYC).", "r²SCAN relaxation of the glass in our DFT code, 6 runs (118 atoms): 258 to 936 s each on 16 vCPUs (Intel Xeon).", "levels of the glass in our DFT code, once with HSE06 and twice with dielectric-dependent PBE0, 6 runs (118 atoms): 484 to 1,253 s each on 16 vCPUs (AMD EPYC, Intel Xeon).", "melt and quench of the insulator on the channel with PET-MAD, 10 runs (284 atoms): 978 to 1,568 s each on 16 vCPUs (AMD EPYC).", "r²SCAN relaxation of the stack in our DFT code, 10 runs (380 atoms): 224 to 611 s each on 16 vCPUs (Intel Xeon)."]}